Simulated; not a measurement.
{"material": "amorphous La₅₉Ti₄₁ oxide", "nominal_atomic_percent": {"La": 21.81, "O": 63.03, "Ti": 15.16}, "how_its_cells_were_made": "The learned potential PET-MAD-S 1.6 cooled 6 melts of about 100 atoms (starting temperature 3800 to 4000 K) at 83 to 87 K/ps, with its pressure corrected to DFT's, to 45% of their starting temperature, and then to 300 K in a few ps. VASP, in r²SCAN+rVV10 without spin, then relaxed each glass's atoms and volume at 0 K. Springs kept the hot anions from pairing. So fast a quench leaves more disorder than a real glass has, and the composition may really crystallise or unmix.", "cells": 6, "density": {"method": "The volume that VASP's r²SCAN+rVV10 gave after the learned potential's quench.", "known_error": "It was 4% from the measured density (root mean square) in 45 oxide glasses and dense films.", "g_per_cm3": 5.52}, "thermal_conductivity": {"method": "Calculated by the harmonic theory of Allen and Feldman, in r²SCAN+rVV10 without spin, by our plane-wave PAW DFT code. That relaxed each cell's atoms again at its volume, to 0.003 eV/Å, and found its force constants by perturbation theory, at 500 eV and Γ. They were interpolated to 4×4×4 wavevectors, with the long-ranged forces of the Born charges. A mode's diffusivity sums its couplings to the others by the heat flux, and we gave that sum's delta function a Gaussian's standard deviation of 0.94 to 0.98 meV, which is four spacings of the lower half of the modes. The modes have Bose–Einstein statistics, and the structure is frozen at every temperature. Anharmonicity, the long free paths of sound waves, any electrons' heat and a film's interfaces are left out.", "known_error": "It usually reads low, and it failed its check on films. For about 55 bulk oxide glasses at room temperature, it gave a median 0.8 of the measured value, and 0.65 to 1.1 for eight in ten. About a quarter of those were measured as diffusivities, which we multiplied by our own heat capacities. For 19 oxide and nitride films the median was 0.8 too, but that range was 0.5 to 1.6, and it predicted the changes between one laboratory's films no better than assuming none. In–Zn and In–Ga–Zn oxides read 0.45 to 0.75, and no oxide of Hf or Zr could be checked. Other temperatures are nearly unchecked, and the cold values can be much lower still, as Si₃N₄'s was at 100 K.", "numerical_tests": "In tests on three to fourteen oxide cells each, other k-points, a higher cutoff or HSE06 moved the value at 300 K by under 2%. Twice the atoms moved Al₂O₃'s by 2%, and SiO₂'s by −1 ± 8%. VASP's force constants, with our own sum, agreed within 3% in two cells.", "cautions": ["Some of these results are doubtful; see the notes after them."], "at_300_k_w_per_m_k": 0.776, "its_standard_error_over_the_cells": 0.005, "by_cell_at_300_k_w_per_m_k": {"1": 0.765, "2": 0.77, "3": 0.788, "4": 0.769, "5": 0.772, "6": 0.793}, "thermal_diffusivity_at_300_k_mm2_per_s": 0.34, "by_temperature_w_per_m_k": {"100 K": 0.401, "150 K": 0.547, "200 K": 0.651, "250 K": 0.725, "300 K": 0.776, "400 K": 0.84, "500 K": 0.875, "600 K": 0.895}, "notes_on_the_results": {"cautions": ["In cell 3, some interpolated modes away from Γ are imaginary, and are left out."]}}, "minimum_thermal_conductivity": {"method": "Cahill and Pohl's formula, for comparison, with the speeds of sound from Voigt's averages of VASP's r²SCAN+rVV10 elastic constants. For those a learned potential proposed how the ions follow a strain.", "known_error": "For about 75 oxides and nitrides, the value at 300 K was a median 1.0 times the measured one, and 0.7 to 1.6 for eight in ten. Such cells' Young's moduli average about a fifth under the measured ones, so the speeds are probably a tenth low.", "longitudinal_and_transverse_speeds_km_per_s": [4.84, 2.49], "at_300_k_w_per_m_k": 0.84, "at_high_temperature_w_per_m_k": 0.92}, "thermodynamics": {"method": "Our harmonic sums over the same r²SCAN+rVV10 modes of our DFT code, at constant volume.", "known_error": "They weren't checked against measurements. They leave out anharmonicity, expansion, the glass transition and the configurational entropy.", "heat_capacity_j_per_g_k": {"100 K": 0.188, "150 K": 0.275, "200 K": 0.338, "250 K": 0.382, "300 K": 0.414, "400 K": 0.454, "500 K": 0.476, "600 K": 0.489}, "vibrational_entropy_at_300_k_j_per_k_and_mole_of_atoms": 22.3, "zero_point_energy_mev_per_atom": 61.1}, "vibrations": {"method": "Our sums over the same harmonic r²SCAN+rVV10 modes and Allen–Feldman diffusivities of our DFT code, with the cells pooled. A participation ratio is 1 where all atoms share a mode's energy equally.", "known_error": "They weren't checked against measurements. In four cells of various glasses, VASP's wavenumbers agreed within about 5 cm⁻¹ (root mean square). So small a cell describes the lowest band poorly, and overstates a localised mode's participation ratio.", "columns": ["per cent of the modes", "their mean diffusivity in mm²/s", "per cent of the conductivity at 300 K", "their mean participation ratio at Γ", "per cent of the infrared intensity at Γ, by the Born charges of every cell"], "by_wavenumber_per_cm": {"0 to 50": [2.4, 0.786, 7.0, 0.19, 0.3], "50 to 100": [9.3, 0.473, 16.2, 0.22, 1.4], "100 to 150": [10.7, 0.375, 14.5, 0.28, 4.7], "150 to 200": [9.9, 0.302, 10.4, 0.42, 7.3], "200 to 250": [9.4, 0.27, 8.6, 0.43, 8.7], "250 to 300": [9.2, 0.279, 8.3, 0.4, 8.4], "300 to 350": [8.4, 0.301, 7.7, 0.38, 10.8], "350 to 400": [8.2, 0.309, 7.3, 0.38, 11.1], "400 to 450": [6.7, 0.297, 5.3, 0.35, 6.4], "450 to 500": [5.5, 0.308, 4.1, 0.31, 6.9], "500 to 550": [4.2, 0.319, 3.0, 0.27, 6.7], "550 to 600": [3.6, 0.313, 2.3, 0.25, 8.4], "600 to 650": [3.2, 0.328, 1.9, 0.25, 7.7], "650 to 700": [2.8, 0.322, 1.5, 0.23, 5.2], "700 to 750": [2.6, 0.293, 1.1, 0.19, 3.1], "750 to 800": [2.7, 0.159, 0.6, 0.12, 1.8], "800 to 850": [1.2, 0.097, 0.1, 0.06, 1.1]}}, "dielectric_response": {"method": "Perturbation theory in r²SCAN+rVV10 by our DFT code, on a shifted 2×2×2 mesh, with the ions' part from the harmonic modes at Γ. One soft mode can dominate that part in a cell, so these are medians over every cell.", "known_error": "These weren't themselves checked against measurements. In 356 oxide cells both constants were a median 2% above those of a method in VASP, whose static constant erred by about 25% against measured oxides. That one was 1.6 to 1.8 times too high for five of nine films with much La or Zr, and only 0.4 to 0.6 of the four highest measured constants, those of Nb₂O₅, SrTa₂O₆, LaLuO₃ and a bismuth borate.", "electronic_dielectric_constant": 4.53, "static_dielectric_constant": 25.4, "mean_born_charges_e": {"La": 4.24, "O": -2.53, "Ti": 4.41}}, "run_times": ["r²SCAN+rVV10 relaxation, perturbation theory with a field and Allen–Feldman sums in our DFT code, 6 runs (100 to 103 atoms): 451 to 665 s each on 16 vCPUs (AMD EPYC)."]}